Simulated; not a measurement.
{"material": "amorphous SiO₂/largely crystalline HfO₂ with an oxide layer of 75% Rb and 25% Y", "family": "dipole layers between amorphous silica and largely crystalline hafnia", "design": {"dopant": "Rb", "codopant": "Y", "share": 25}, "added_cations_1e14_per_cm2": {"Rb": 5.44, "Y": 1.81}, "method": "Learned potentials made this structure. NEP89 quenched the two films, and PET-MAD relaxed them, and then, with every mass set to 25 u, melted the middle of the stack at 5000 K, held it at 3200 K for 4.5 ps, cooled it to 1400 K in 9 ps and then to 100 K, and relaxed it. r²SCAN at 500 eV (PAW, Γ point, dipole correction) then relaxed it for up to 12 steps, towards 0.12 eV/Å. Atoms tagged 0 stayed where the potentials put them, and those tagged 2 moved as one body. The undoped stacks' and crystalline oxides' values were calculated beforehand in the DFT code, with the same PAW files. A threshold shift is the vacuum step of a blank, which is the same stack with a layer of HfO₂, less this stack's.", "check_against_measurements": "This method missed its check: for six elements, differences between mean shifts were 0.32 V off, where 0.25 was allowed and predicting no change gives 0.44. That supports a large change's direction, and not its size. The other quantities are unchecked. No measured shift was compared for Rb. Measured with Y alone, in other stacks: −0.14 V for 0.1 nm of its oxide, and −0.22 V for 0.7 nm (Zheng et al., IEEE Transactions on Electron Devices, 2022).", "limits": "There is no silicon channel, gate metal or fixed charge, and the layer was put at the interface by hand. The potentials have no explicit long-range electrostatics. PET-MAD's energies favour large dipoles more than r²SCAN's do, so it probably exaggerates differences between layers. The slab's free faces can set its gap. The melt's height is fixed by an assumed volume for each oxide, which the added thickness mostly repeats.", "note": "This is one small glass. Its step scatters from glass to glass by 0.6 to 1.2 V, depending on the layer, so only the mean of many is a prediction. A state's shares are as the DFT code divides it among the atoms, and another division would give other shares.", "zero_of_the_shifts": "The blank only adds HfO₂ to HfO₂, which should shift nothing, yet its vacuum step lies 0.26 ± 0.05 V from that of the stack with no layer, for an unknown cause. So the zero of these shifts is unsure by about that much, and those from the blank were mostly more negative than the measured ones.", "threshold_shift_of_all_cells_V": {"mean": -1.668, "standard_error": 0.107, "cells": 122, "mean_from_the_stack_with_no_layer": -1.406}, "r2SCAN": {"vacuum_step_hafnia_less_silica_eV": -0.57, "slab_gap_eV": 4.156, "highest_filled_state_shares": {"O": 0.95, "Si": 0.0, "Hf": 0.04, "Rb": 0.0, "Y": 0.0}, "lowest_empty_state_shares": {"O": 0.53, "Si": 0.03, "Hf": 0.14, "Rb": 0.28, "Y": 0.02}, "threshold_shift_V": -1.429, "largest_force_left_eV_per_angstrom": 0.267, "dopants": {"Rb": {"effective_coordination_number": 5.51, "oxygen_bond_angstrom": 2.934, "share_of_its_oxygens_on_Si": 0.48, "share_of_its_oxygens_on_Hf": 0.52}, "Y": {"effective_coordination_number": 4.94, "oxygen_bond_angstrom": 2.218, "share_of_its_oxygens_on_Si": 0.1, "share_of_its_oxygens_on_Hf": 0.9}}, "Si_O_Si_bridges": 46, "oxygens_on_one_Si": 4, "O_O_bonds": 0}, "HSE06_on_that_structure": {"vacuum_step_hafnia_less_silica_eV": -0.642, "slab_gap_eV": 5.104}, "structure_from_the_learned_potentials": {"cell_angstrom": [10.5, 10.5, 29.0], "elements": "O O O O Si O O Si O O O Si O O Si O O Si O O O O O O O O O O Si O Si O Si O O Si O Si O O O O Si O Si O O Si O O Si Si Si O O Si O O O O O Si Si O Si Si O Si Si Si O O O O O O O O O O O Hf Hf O Hf Hf O O O O O O O O O O O O O Hf O Hf O Hf O O O Hf O O O O Hf O O O O O Hf O Hf O Hf Hf Hf Hf Hf Hf Hf Hf O O O Hf Hf O O Hf O O O Hf O Hf O O Rb Rb O Y O O Rb O Rb Rb Y Rb", "tags": "10111101010011110011001101001001100010001001010101010111000000010100100111211111222121211122212122222212121112221111221211211111212212222222111211111111111111", "positions_angstrom": [[1.065, 1.778, 9.822], [8.316, 8.392, 5.253], [3.62, 3.814, 11.399], [0.461, 10.453, 11.666], [0.96, 1.448, 11.414], [8.617, 4.473, 12.17], [6.318, 6.711, 5.074], [3.855, 2.228, 11.332], [1.421, 1.264, 5.328], [6.214, 0.289, 10.311], [6.534, 1.057, 5.753], [5.37, 5.598, 5.766], [3.948, 9.554, 9.946], [4.355, 5.363, 9.518], [8.79, 7.498, 10.691], [10.364, 2.534, 11.957], [9.181, 1.003, 5.394], [1.27, 0.757, 8.625], [6.89, 0.057, 12.986], [7.784, 2.073, 11.372], [0.269, 9.429, 5.529], [5.67, 9.144, 5.561], [7.62, 6.909, 11.642], [3.064, 7.49, 8.661], [2.613, 5.385, 7.369], [6.104, 4.767, 11.416], [7.86, 4.992, 7.93], [8.038, 2.604, 7.111], [4.533, 5.17, 11.136], [3.978, 0.631, 5.529], [2.709, 4.539, 5.985], [9.338, 6.262, 9.78], [2.6, 8.704, 9.607], [3.137, 3.019, 6.282], [5.168, 0.045, 7.826], [8.206, 8.943, 8.153], [1.427, 9.702, 9.086], [0.126, 0.5, 5.912], [1.202, 4.577, 5.393], [2.591, 0.856, 7.698], [2.465, 1.635, 12.022], [9.595, 8.329, 7.575], [6.825, 8.054, 5.836], [4.021, 6.269, 12.122], [2.78, 1.459, 6.197], [4.066, 1.652, 9.818], [8.992, 4.563, 5.591], [7.28, 5.451, 12.302], [10.44, 6.802, 5.6], [5.171, 1.82, 12.177], [10.389, 5.257, 6.074], [0.83, 8.88, 12.018], [3.793, 6.082, 8.21], [9.975, 8.018, 11.651], [9.317, 3.66, 9.774], [6.59, 0.992, 11.774], [3.939, 5.173, 5.097], [8.042, 10.459, 7.588], [7.034, 8.044, 7.465], [0.086, 0.824, 7.524], [4.993, 6.322, 7.167], [9.786, 8.22, 5.959], [7.77, 4.099, 6.581], [8.236, 8.708, 9.748], [9.235, 4.966, 8.8], [4.876, 0.278, 9.405], [6.305, 4.276, 5.922], [5.329, 0.082, 6.204], [8.966, 3.145, 11.289], [7.97, 1.132, 6.476], [10.423, 5.112, 7.708], [1.967, 8.208, 11.005], [9.027, 7.01, 16.458], [9.882, 3.53, 20.198], [5.74, 7.051, 23.871], [9.841, 6.979, 20.152], [4.626, 3.463, 20.237], [7.632, 5.313, 18.174], [7.169, 0.034, 20.191], [4.626, 5.154, 18.215], [8.503, 1.799, 22.109], [1.783, 8.796, 23.498], [4.369, 0.048, 22.398], [4.642, 0.078, 20.306], [9.616, 3.549, 22.398], [6.042, 5.302, 19.712], [5.781, 5.294, 21.915], [9.954, 8.927, 18.366], [2.561, 3.866, 16.649], [7.11, 7.067, 19.872], [8.182, 7.045, 23.924], [2.93, 0.047, 23.922], [3.254, 5.298, 22.11], [2.168, 9.044, 18.187], [0.489, 7.049, 23.87], [1.94, 3.708, 19.685], [5.74, 3.547, 23.873], [0.532, 8.795, 21.913], [2.93, 3.547, 23.926], [1.782, 5.297, 23.498], [8.181, 0.046, 23.922], [7.035, 8.796, 23.499], [9.968, 1.669, 18.26], [1.783, 1.795, 23.498], [1.837, 6.877, 19.599], [0.531, 5.298, 21.912], [7.128, 3.534, 19.866], [0.859, 8.77, 19.765], [4.657, 7.09, 20.225], [3.253, 1.798, 22.109], [8.505, 8.796, 22.109], [8.502, 5.298, 22.108], [8.599, 7.213, 18.38], [4.767, 9.048, 18.207], [0.2, 4.956, 14.837], [9.926, 0.088, 20.324], [8.181, 3.549, 23.925], [5.781, 1.789, 21.916], [1.214, 5.263, 16.446], [0.53, 1.788, 21.914], [3.497, 3.368, 18.416], [7.448, 1.639, 18.234], [7.033, 1.795, 23.5], [6.023, 8.795, 19.789], [3.374, 0.062, 18.738], [0.644, 5.278, 19.87], [0.803, 1.81, 19.761], [8.592, 3.414, 18.329], [4.368, 3.548, 22.402], [6.049, 1.799, 19.806], [2.93, 7.047, 23.923], [5.781, 8.795, 21.915], [1.916, 0.053, 20.179], [9.619, 0.048, 22.396], [7.033, 5.297, 23.5], [3.253, 8.797, 22.108], [0.49, 3.549, 23.868], [4.368, 7.049, 22.399], [5.74, 0.048, 23.871], [0.489, 0.047, 23.87], [8.546, 3.365, 16.349], [8.628, 0.045, 18.802], [4.731, 1.728, 18.205], [9.619, 7.048, 22.396], [7.465, 8.935, 18.194], [7.006, 5.57, 13.871], [6.628, 0.789, 15.61], [4.424, 8.824, 12.749], [2.435, 6.738, 16.375], [8.578, 5.251, 15.377], [10.397, 5.042, 17.997], [1.382, 8.722, 13.463], [1.204, 5.565, 12.182], [2.206, 1.654, 18.224], [0.469, 2.033, 15.467], [0.575, 8.805, 15.867], [3.519, 7.218, 18.232], [4.395, 5.14, 14.673]]}, "structure_after_r2SCAN": {"cell_angstrom": [10.5, 10.5, 29.0], "elements": "O O O O Si O O Si O O O Si O O Si O O Si O O O O O O O O O O Si O Si O Si O O Si O Si O O O O Si O Si O O Si O O Si Si Si O O Si O O O O O Si Si O Si Si O Si Si Si O O O O O O O O O O O Hf Hf O Hf Hf O O O O O O O O O O O O O Hf O Hf O Hf O O O Hf O O O O Hf O O O O O Hf O Hf O Hf Hf Hf Hf Hf Hf Hf Hf O O O Hf Hf O O Hf O O O Hf O Hf O O Rb Rb O Y O O Rb O Rb Rb Y Rb", "tags": "10111101010011110011001101001001100010001001010101010111000000010100100111211111222121211122212122222212121112221111221211211111212212222222111211111111111111", "positions_angstrom": [[1.114, 1.828, 9.78], [8.316, 8.392, 5.253], [3.706, 3.767, 11.424], [0.409, 10.488, 11.516], [0.976, 1.472, 11.362], [8.627, 4.429, 12.214], [6.318, 6.711, 5.074], [3.893, 2.179, 11.331], [1.421, 1.264, 5.328], [6.259, 0.298, 10.231], [6.534, 1.057, 5.753], [5.37, 5.598, 5.766], [3.967, 9.559, 9.96], [4.356, 5.317, 9.489], [8.81, 7.494, 10.717], [10.384, 2.544, 11.902], [9.181, 1.003, 5.394], [1.27, 0.757, 8.625], [6.985, -0.081, 12.841], [7.792, 2.066, 11.363], [0.269, 9.429, 5.529], [5.67, 9.144, 5.561], [7.671, 6.887, 11.704], [3.079, 7.484, 8.694], [2.613, 5.385, 7.369], [6.155, 4.77, 11.342], [7.86, 4.992, 7.93], [8.038, 2.604, 7.111], [4.572, 5.142, 11.1], [3.978, 0.631, 5.529], [2.709, 4.539, 5.985], [9.341, 6.254, 9.794], [2.616, 8.709, 9.632], [3.137, 3.019, 6.282], [5.168, 0.045, 7.826], [8.206, 8.943, 8.153], [1.449, 9.702, 9.082], [0.126, 0.5, 5.912], [1.202, 4.577, 5.393], [2.591, 0.856, 7.698], [2.48, 1.61, 11.989], [9.595, 8.329, 7.575], [6.825, 8.054, 5.836], [4.044, 6.239, 12.074], [2.78, 1.459, 6.197], [4.089, 1.653, 9.803], [8.992, 4.563, 5.591], [7.281, 5.421, 12.317], [10.44, 6.802, 5.6], [5.2, 1.716, 12.172], [10.389, 5.257, 6.074], [0.827, 8.966, 11.995], [3.793, 6.082, 8.21], [10.008, 8.027, 11.666], [9.293, 3.659, 9.765], [6.64, 0.929, 11.713], [3.939, 5.173, 5.097], [8.042, 10.459, 7.588], [7.034, 8.044, 7.465], [0.086, 0.824, 7.524], [4.993, 6.322, 7.167], [9.786, 8.22, 5.959], [7.77, 4.099, 6.581], [8.241, 8.684, 9.751], [9.235, 4.966, 8.8], [4.886, 0.276, 9.394], [6.305, 4.276, 5.922], [5.329, 0.082, 6.204], [8.978, 3.134, 11.279], [7.97, 1.132, 6.476], [10.423, 5.112, 7.708], [1.982, 8.24, 11.039], [9.634, 5.873, 16.352], [9.912, 2.573, 19.938], [5.8, 6.14, 23.558], [9.902, 6.057, 19.849], [4.694, 2.593, 19.92], [7.663, 4.504, 17.805], [7.208, -0.872, 19.857], [4.692, 4.27, 17.878], [8.563, 0.889, 21.796], [1.843, 7.886, 23.184], [4.429, -0.863, 22.085], [4.695, -0.814, 19.981], [9.677, 2.639, 22.085], [6.075, 4.426, 19.388], [5.841, 4.384, 21.602], [10.0, 8.033, 18.087], [2.432, 3.241, 16.564], [7.185, 6.17, 19.628], [8.242, 6.135, 23.61], [2.991, -0.864, 23.609], [3.314, 4.387, 21.797], [2.22, 8.153, 17.893], [0.55, 6.139, 23.556], [2.003, 2.745, 19.504], [5.8, 2.636, 23.56], [0.593, 7.885, 21.599], [2.991, 2.636, 23.612], [1.842, 4.386, 23.184], [8.242, -0.864, 23.608], [7.095, 7.886, 23.186], [9.981, 0.768, 17.931], [1.843, 0.884, 23.184], [1.821, 5.888, 19.083], [0.591, 4.387, 21.598], [7.184, 2.677, 19.499], [0.918, 7.86, 19.446], [4.694, 6.2, 19.874], [3.314, 0.888, 21.796], [8.565, 7.886, 21.795], [8.562, 4.388, 21.794], [8.681, 6.299, 18.17], [4.813, 8.166, 17.875], [0.221, 4.117, 14.55], [9.97, -0.809, 19.999], [8.242, 2.638, 23.612], [5.841, 0.878, 21.602], [1.028, 4.654, 16.208], [0.59, 0.878, 21.6], [3.477, 2.521, 18.132], [7.475, 0.741, 17.924], [7.094, 0.885, 23.186], [6.059, 7.888, 19.466], [3.418, -0.815, 18.43], [0.7, 4.286, 19.572], [0.82, 0.893, 19.452], [8.64, 2.539, 17.994], [4.428, 2.638, 22.088], [6.085, 0.928, 19.48], [2.991, 6.136, 23.61], [5.842, 7.884, 21.602], [1.968, -0.848, 19.865], [9.679, -0.862, 22.083], [7.094, 4.386, 23.186], [3.314, 7.887, 21.795], [0.551, 2.638, 23.554], [4.429, 6.138, 22.086], [5.801, -0.862, 23.558], [0.55, -0.863, 23.556], [8.448, 2.559, 16.0], [8.654, -0.85, 18.485], [4.748, 0.884, 17.885], [9.679, 6.137, 22.083], [7.531, 7.976, 17.871], [6.968, 5.405, 13.877], [6.469, 0.608, 15.401], [4.498, 8.734, 12.788], [2.407, 6.001, 15.955], [8.604, 4.443, 15.075], [10.403, 3.871, 17.788], [1.38, 9.026, 13.451], [1.27, 5.51, 12.236], [2.228, 0.771, 17.9], [0.643, 1.247, 15.234], [0.599, 8.125, 15.664], [3.561, 6.325, 17.83], [4.363, 4.512, 14.517]]}, "run_times": ["melt and quench of 2 cells with the learned potential PET-MAD, 64 runs (158 atoms): 3,027 to 5,849 s each on 4 vCPUs (AMD EPYC).", "r²SCAN relaxation, 123 runs (158 atoms): 144 to 1,060 s each on 16 vCPUs (AMD EPYC, Intel Xeon).", "HSE06 single point, 4 runs (158 atoms): 428 to 952 s each on 16 vCPUs (AMD EPYC, Intel Xeon)."]}